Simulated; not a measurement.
{"material": "amorphous Si₉₅B₅ oxide", "family": "silicate glasses and oxynitrides", "design": {"base": "Si", "second": "B", "second_percent": 5, "third": null, "third_percent": 0, "fourth": null, "fourth_percent": 0, "nitrogen": 0}, "nominal_atomic_percent": {"B": 1.68, "O": 66.39, "Si": 31.93}, "method": "One cell of this glass, which learned potentials quenched from the melt and DFT then relaxed. One cell's values scatter about the glass's. Springs kept the hot anions from pairing. So fast a quench leaves more disorder than a real glass has, and the composition may really crystallise or unmix. VASP then calculated the cells in r²SCAN+rVV10 at one k-point, without spin. A cell counts as relaxed if no force is over 0.15 eV/Å. A learned potential proposes how the ions follow a strain or a field, and directions in which it slides are pinned. That can leave one cell's modulus a fifth too high. The moduli are Voigt's averages, an upper bound. Neighbours are counted within 1.32 times the cation's usual distance to its three nearest anions, and their means are over the cations. The mean bond length averages each kind of bond's median. The formation energy is from the elements' crystals and molecules, whose runs had their own cutoff and k-meshes, with no correction. The electrons' responses are plain r²SCAN's. The spectrum is of independent electrons on a finer mesh, with the empty bands raised by HSE06's shift. Tauc's line is fitted where α is 30,000 to 200,000 per cm, and no gap is given where it ends well below the cells' lowest transitions. The index is at 633 nm, from ε∞ in a finite field, with that spectrum's dispersion.", "check_against_measurements": {"summary": "Against measurements on dense films and bulk glasses of oxides and oxynitrides, this method's mean error, and its root-mean-square error in a change, were: density 1% low and 5% (45 cases); Young's modulus 18% low and 21% (29 cases); index 1% high and 3% (34 cases); dielectric constant κ 3% low and 37% (76 cases); Tauc gap 13% low and 23% (31 cases, and 1 with no value). Over amorphous materials of all sorts, they were 1% high and 2% for 50 bond lengths, and 1% high and 13% for 53 coordination numbers. No formation energy or thermal conductivity was compared.", "properties": {"density": {"bar": "met", "least_change_taken_as_resolved": "12%"}, "Young's modulus": {"bar": "missed, with an error in a change of 21% (23% among films), against a bar of 11% and 64% for predicting no change", "least_change_taken_as_resolved": "26%"}, "refractive index": {"bar": "missed, with an error in a change of 4.1% among films, against a bar of 3.5% and 19% for predicting no change", "least_change_taken_as_resolved": "7%"}, "dielectric constant κ": {"bar": "missed, with an error in a change of 37% (45% among films), against a bar of 15% and 90% for predicting no change", "least_change_taken_as_resolved": "57%"}, "Tauc gap": {"bar": "missed, with an error in a change of 23%, against a bar of 9% and 39% for predicting no change", "least_change_taken_as_resolved": "26%"}, "mean bond length": {"bar": "missed, with an error in a change of 2.7% among films, against a bar of 2% and 22% for predicting no change", "least_change_taken_as_resolved": "4%"}, "mean coordination number": {"bar": "missed, with an error in a change of 13% (15% among films), against a bar of 10% and 69% for predicting no change", "least_change_taken_as_resolved": "17%"}}}, "atoms_in_the_cell": {"B": 2, "O": 67, "Si": 32}, "density_g_per_cm3": 2.139, "youngs_modulus_gpa": 60.257, "mean_coordination": 3.941, "mean_bond_length_angstrom": 1.609, "formation_energy_ev_per_atom": -2.941, "static_dielectric_constant": 3.581, "refractive_index": 1.448, "tauc_gap_ev": 8.318, "bulk_modulus_gpa": 27.756, "shear_modulus_gpa": 26.471, "electronic_dielectric_constant": 2.078, "hse06_gap_between_levels_at_gamma_ev": 7.246, "failures": [], "structure_from_the_learned_potential": {"cubic_cell_side_angstrom": 11.577, "positions_angstrom": {"B": [[1.875, 9.123, 2.359], [7.132, 6.415, 5.56]], "O": [[3.825, 6.792, 10.392], [3.257, 0.883, 0.852], [4.813, 8.769, 9.047], [4.228, 5.296, 5.307], [9.776, 4.847, 2.537], [10.714, 7.463, 9.626], [3.558, 10.265, 10.945], [10.116, 0.498, 11.303], [4.711, 1.726, 5.979], [10.047, 7.365, 3.124], [10.593, 6.448, 0.537], [2.113, 5.881, 0.494], [1.315, 11.146, 6.504], [8.058, 0.859, 9.591], [2.35, 7.884, 2.147], [10.629, 6.384, 5.637], [3.26, 10.772, 8.386], [5.953, 0.185, 4.235], [10.314, 11.381, 5.783], [10.949, 9.899, 10.1], [11.01, 4.006, 4.867], [10.756, 9.853, 1.024], [4.803, 7.455, 3.897], [3.049, 5.571, 2.997], [5.75, 2.75, 3.86], [5.793, 1.894, 8.478], [1.651, 2.394, 2.346], [8.286, 7.235, 11.289], [10.007, 8.793, 5.386], [6.907, 5.081, 5.716], [11.489, 4.837, 7.522], [2.385, 5.139, 7.073], [6.237, 7.309, 6.075], [4.223, 3.129, 1.777], [6.857, 4.685, 11.063], [10.607, 2.413, 2.873], [10.5, 2.114, 9.349], [1.361, 3.109, 8.718], [1.144, 11.23, 11.426], [2.553, 10.169, 1.818], [9.828, 10.453, 3.401], [11.486, 1.798, 6.953], [6.912, 3.26, 1.599], [1.578, 5.608, 9.516], [8.722, 2.752, 11.25], [8.197, 6.873, 4.854], [1.038, 9.291, 8.35], [3.642, 1.225, 3.5], [0.202, 0.213, 2.264], [5.628, 11.216, 9.736], [7.903, 10.237, 5.145], [9.154, 4.331, 6.667], [1.457, 8.016, 10.572], [9.022, 5.527, 9.859], [0.992, 0.452, 8.886], [8.525, 3.4, 4.296], [6.213, 2.028, 10.997], [0.546, 5.936, 2.577], [6.477, 0.02, 6.809], [4.547, 6.163, 7.993], [3.581, 7.619, 6.181], [5.269, 9.629, 5.477], [0.72, 9.328, 3.088], [6.414, 6.751, 9.576], [7.208, 2.548, 6.403], [0.705, 1.216, 4.566], [5.577, 5.141, 2.928]], "Si": [[2.626, 11.022, 0.452], [1.666, 10.782, 8.049], [4.328, 10.253, 9.516], [11.148, 10.844, 11.373], [9.497, 10.255, 4.965], [0.267, 8.641, 9.637], [0.166, 0.573, 5.93], [0.299, 1.884, 8.522], [3.187, 1.92, 2.092], [0.41, 1.603, 3.031], [5.622, 3.585, 2.495], [9.772, 6.727, 10.731], [2.242, 6.58, 10.63], [9.73, 7.353, 4.727], [6.032, 1.583, 6.929], [6.426, 1.05, 9.716], [10.605, 4.87, 6.195], [7.539, 6.011, 10.436], [1.345, 4.667, 8.226], [7.924, 3.817, 5.748], [11.147, 10.324, 2.51], [4.415, 5.872, 3.786], [3.662, 6.03, 6.651], [6.419, 10.766, 5.419], [10.595, 6.181, 2.143], [4.961, 1.455, 4.39], [4.896, 7.149, 9.23], [4.961, 8.064, 5.406], [9.348, 1.552, 10.344], [2.004, 6.314, 2.042], [7.195, 3.187, 0.018], [9.979, 3.676, 3.638]]}}, "structure_relaxed_by_dft": {"cubic_cell_side_angstrom": 11.565, "positions_angstrom": {"B": [[1.873, 9.111, 2.365], [7.13, 6.409, 5.548]], "O": [[3.813, 6.796, 10.373], [3.257, 0.879, 0.848], [4.822, 8.759, 9.026], [4.235, 5.288, 5.3], [9.744, 4.844, 2.535], [10.696, 7.455, 9.609], [3.551, 10.248, 10.917], [10.105, 0.493, 11.299], [4.679, 1.735, 5.993], [10.042, 7.365, 3.105], [10.594, 6.425, 0.526], [2.112, 5.866, 0.498], [1.319, 11.13, 6.481], [8.052, 0.871, 9.578], [2.331, 7.863, 2.156], [10.626, 6.379, 5.618], [3.274, 10.76, 8.354], [5.936, 0.207, 4.25], [10.306, 11.379, 5.769], [10.932, 9.893, 10.074], [10.992, 3.997, 4.853], [10.753, 9.825, 1.018], [4.789, 7.454, 3.897], [3.045, 5.552, 3.002], [5.725, 2.771, 3.88], [5.779, 1.912, 8.488], [1.648, 2.403, 2.325], [8.286, 7.215, 11.284], [9.988, 8.789, 5.376], [6.893, 5.076, 5.705], [11.483, 4.835, 7.508], [2.393, 5.125, 7.073], [6.24, 7.315, 6.062], [4.23, 3.131, 1.769], [6.854, 4.673, 11.069], [10.588, 2.409, 2.854], [10.498, 2.106, 9.343], [1.368, 3.107, 8.716], [1.146, 11.205, 11.408], [2.559, 10.147, 1.808], [9.81, 10.444, 3.391], [11.484, 1.802, 6.944], [6.923, 3.248, 1.623], [1.563, 5.616, 9.504], [8.725, 2.75, 11.253], [8.195, 6.858, 4.836], [1.054, 9.277, 8.344], [3.628, 1.236, 3.495], [0.203, 0.212, 2.251], [5.625, 11.209, 9.722], [7.888, 10.249, 5.145], [9.141, 4.33, 6.654], [1.438, 8.009, 10.583], [9.013, 5.508, 9.84], [1.002, 0.446, 8.87], [8.505, 3.38, 4.294], [6.213, 2.019, 11.008], [0.54, 5.904, 2.578], [6.449, 0.026, 6.823], [4.56, 6.149, 7.983], [3.578, 7.608, 6.187], [5.255, 9.628, 5.478], [0.721, 9.331, 3.101], [6.409, 6.732, 9.575], [7.189, 2.541, 6.403], [0.705, 1.224, 4.549], [5.583, 5.15, 2.918]], "Si": [[2.63, 11.005, 0.446], [1.677, 10.769, 8.028], [4.331, 10.242, 9.494], [11.136, 10.826, 11.357], [9.481, 10.253, 4.959], [0.266, 8.632, 9.623], [0.172, 0.581, 5.915], [0.308, 1.88, 8.515], [3.186, 1.926, 2.079], [0.41, 1.607, 3.011], [5.623, 3.589, 2.501], [9.768, 6.706, 10.714], [2.234, 6.575, 10.625], [9.722, 7.348, 4.71], [6.005, 1.591, 6.938], [6.42, 1.055, 9.716], [10.595, 4.866, 6.183], [7.534, 5.995, 10.433], [1.345, 4.663, 8.222], [7.905, 3.808, 5.744], [11.133, 10.312, 2.505], [4.414, 5.868, 3.779], [3.666, 6.015, 6.647], [6.403, 10.767, 5.427], [10.58, 6.167, 2.136], [4.935, 1.471, 4.401], [4.897, 7.14, 9.22], [4.953, 8.062, 5.405], [9.344, 1.552, 10.339], [1.997, 6.293, 2.048], [7.197, 3.176, 0.04], [9.954, 3.665, 3.627]]}}, "run_times": ["melt and quench on the learned potential PET-MAD-S 1.6, 6 runs (99 to 101 atoms): 8,815 to 9,599 s each on 4 vCPUs (AMD EPYC).", "r²SCAN+rVV10 relaxation in VASP, 6 runs (99 to 101 atoms): 222 to 418 s each on 16 vCPUs (AMD EPYC, Intel Xeon).", "r²SCAN response to a field in VASP, 4 runs (101 atoms): 760 to 2,223 s each on 16 vCPUs (AMD EPYC, Intel Xeon).", "r²SCAN response to a field in VASP (again, by damped steps, as the Born charges had missed their sum rule), 2 runs (101 atoms): 896 to 1,574 s each on 16 vCPUs (AMD EPYC, Intel Xeon).", "r²SCAN+rVV10 force constants in VASP, 4 runs (101 atoms): 462 to 653 s each on 16 vCPUs (Intel Xeon).", "r²SCAN+rVV10 elastic constants in VASP, 6 runs (99 to 101 atoms): 602 to 1,124 s each on 16 vCPUs (AMD EPYC, Intel Xeon).", "HSE06 levels in VASP, 4 runs (101 atoms): 121 to 210 s each on 16 vCPUs (AMD EPYC, Intel Xeon).", "r²SCAN optical spectrum in VASP, 4 runs (101 atoms): 443 to 631 s each on 16 vCPUs (AMD EPYC, Intel Xeon)."]}